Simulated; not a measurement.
{"molecule": "SeCl(OtBu)", "what": "The cross section and rate for the ionisation of (tert-butoxo)chloroselenium by electrons, with its polarisability, in the gas", "formula": "C4H9ClOSe", "ligands": {"OtBu": "tert-butoxo"}, "about": "Each species is calculated as one molecule in vacuum, in its lowest form found. Molecules are chosen to fill series, and some have never been made.", "series": ["The ions of MCl(OtBu), in the gas", "The ions of Se(OtBu)X, in the gas", "The ions of SeClX, in the gas"], "method": {"structure": "The lowest form found of the neutral, a singlet, from starts that the learned potential OrbMol-v2 proposed. It was relaxed in ωB97X-D3(BJ), in PySCF.", "cross_section": "The binary-encounter-Bethe (BEB) model of Kim and Rudd (Phys. Rev. A 50, 3954), a formula with no fitted constant, on the binding and kinetic energies of Hartree–Fock orbitals from PySCF 2.15.1. Those are in def2-TZVP. The level with the largest share (94%) of the orbital that ωB97X-D3(BJ)'s ion lacks is moved to ωB97M-V's vertical ionisation energy, as is any that lies above that, and the others keep Hartree–Fock's energies, which are often too deep. The rates depend strongly on those levels, so they're rougher than the peak. It's the total over all the ions that a collision gives, but leaves out excitation followed by autoionisation. Orbitals of like energies are listed together. Atoms beyond Ne have that basis uncontracted, and SBKJC core potentials, after Huo and Kim (Chem. Phys. Lett. 319, 576). Ionisation from those cores is left out.", "on_G₀W₀'s_levels": "The same sum, on ωB97X-D3(BJ)'s orbitals in that basis, with their binding energies from PySCF's G₀W₀ (density-fitted, by analytic continuation), and with no level moved. Each estimates a band of the photoelectron spectrum, without spin–orbit coupling, though beyond about 20 eV a real band often breaks up into satellites. Levels that DFT puts deeper than 40 eV only keep DFT's energies, and are marked so. A level's make-up is Löwdin's, in the free atoms' orbitals.", "dipole_and_polarisability": "ωB97M-V without its VV10 term, in PySCF, with all electrons in x2c-TZVPPall and diffuse functions. The polarisability is the electronic part alone, from the dipole in small static fields."}, "checks_against_measurements": ["On 13 measured peak cross sections of main-group molecules (etchants, CO2 and halides of Si, Ga, Ge and Sn), BEB on Hartree–Fock's levels is off by a mean of 1.54 Å² (20.6%), and it misses the limits that were set beforehand (20% in values, 50% in their differences, and 85% of those with the right sign). Its mean signed error is -9.8%, and its largest is 3.71 Å². Its differences between related molecules are 38% off, and 10 of the 11 that are clearly not zero have the right sign. On those 13, BEB on G₀W₀'s levels is off by 22.7%, and misses the limits too. On 7 more (alcohols, oxides of nitrogen and C2H2), which are too few to judge, the two are off by 12.5% and 20.6%, or 16.1% and 19.5% with a rough value for SiMe4.", "The rates, and the cross sections away from the peak, aren't checked.", "On 240 measured photoelectron bands up to 20 eV, of 50 small closed-shell molecules with no metal (matched in order), G₀W₀ is off by a mean of 0.24 eV (1.6%) and at most 1.0 eV, which passes the limit of 3% that was set beforehand. On 58 measured first bands of closed shells, many with heavy atoms, G₀W₀ is off by a mean of 0.15 eV (1.3%) and at most 0.5 eV, which passes the limit of 3% that was set beforehand. Radicals' aren't checked.", "On 16 measured polarisabilities (of hydrides, halides, three metallocenes and OsO4), ωB97M-V is off by a mean of 0.31 Å³ (3.6%), which passes the limit of 6% that was set beforehand, as do its trends. It had no case like this one, so this counts as unchecked."], "vertical_ionisation_energy_eV": {"ωB97M-V": 8.67, "PBE0-D3(BJ)": 8.53, "r²SCAN-D4": 8.4, "B2GP-PLYP-D3(BJ)": 8.59, "CCSD(T)": 8.68}, "Hartree–Fock_orbitals_[binding_eV,kinetic_eV,electrons]": [[9.2, 23.7, 2, "moved to the ionisation energy"], [12.1, 39.4, 4], [13.0, 29.9, 2], [13.4, 25.5, 2], [13.5, 29.7, 2], [14.3, 32.2, 6], [14.8, 32.9, 2], [15.7, 30.1, 4], [17.2, 31.0, 2], [17.4, 34.4, 2], [17.8, 32.4, 2], [20.5, 39.5, 2], [24.1, 26.2, 2], [25.8, 34.6, 4], [29.3, 36.0, 2], [30.3, 17.3, 2], [37.4, 64.8, 2], [306.0, 435.9, 8], [560.3, 794.5, 2]], "BEB_cross_section_Å²": {"10 eV": 0.299, "12 eV": 0.741, "15 eV": 2.19, "20 eV": 6.15, "30 eV": 12.1, "50 eV": 17.2, "70 eV": 18.3, "100 eV": 17.9, "200 eV": 14.2, "500 eV": 8.3, "1000 eV": 5.02}, "its_peak": {"eV": 75, "Å²": 18.3}, "BEB_rate_coefficient_for_Maxwellian_electrons_m³_per_s": {"kT = 2 eV": {"value": 4.6e-16, "with_the_methods'_highest_and_lowest_ionisation_energies": [4.6e-16, 5.3e-16]}, "kT = 3 eV": {"value": 3.5e-15, "with_the_methods'_highest_and_lowest_ionisation_energies": [3.5e-15, 3.8e-15]}, "kT = 5 eV": {"value": 2.3e-14, "with_the_methods'_highest_and_lowest_ionisation_energies": [2.3e-14, 2.3e-14]}, "kT = 10 eV": {"value": 1.2e-13, "with_the_methods'_highest_and_lowest_ionisation_energies": [1.2e-13, 1.2e-13]}}, "on_G₀W₀'s_levels": {"G₀W₀_levels_[binding_eV,kinetic_eV,electrons,make-up]": [[8.8, 25.3, 2, "72% Se 4p"], [10.8, 51.9, 2, "52% O 2p, 23% C 2p"], [11.3, 35.4, 2, "51% Cl 3p, 20% C 2p"], [12.0, 30.0, 2, "63% Cl 3p"], [12.4, 26.6, 2, "48% Cl 3p, 26% C 2p"], [12.7, 33.2, 2, "52% C 2p, 22% H 1s"], [13.2, 37.9, 2, "40% C 2p, 29% H 1s"], [13.5, 29.5, 4, "44% C 2p, 31% H 1s"], [13.9, 31.8, 2, "46% C 2p, 29% H 1s"], [14.6, 29.3, 4, "43% C 2p, 23% H 1s"], [15.9, 31.3, 4, "53% C 2p"], [16.4, 32.7, 2, "49% C 2p"], [18.4, 40.5, 2, "23% C 2p, 20% C 2s"], [21.4, 28.4, 2, "39% Se 4s"], [22.8, 34.9, 4, "43% C 2s, 29% H 1s"], [25.3, 37.1, 2, "45% C 2s"], [25.8, 17.5, 2, "58% Cl 3s"], [31.5, 63.3, 2, "61% O 2s"], [280.0, 435.5, 8, "99% C 1s", "DFT's"], [523.9, 793.8, 2, "100% O 1s", "DFT's"]], "BEB_cross_section_Å²": {"10 eV": 0.26, "12 eV": 0.837, "15 eV": 2.96, "20 eV": 7.66, "30 eV": 14.3, "50 eV": 19.7, "70 eV": 20.8, "100 eV": 20.1, "200 eV": 15.7, "500 eV": 9.15, "1000 eV": 5.52}, "its_peak": {"eV": 72, "Å²": 20.8}, "BEB_rate_coefficient_for_Maxwellian_electrons_m³_per_s": {"kT = 2 eV": 5.4e-16, "kT = 3 eV": 4.3e-15, "kT = 5 eV": 2.8e-14, "kT = 10 eV": 1.4e-13}, "agreement": "Its first level, at 8.77 eV, is 1% above ωB97M-V's vertical ionisation energy. Its peak is 13% above that on Hartree–Fock's levels, and its rate at kT = 3 eV is 22% above theirs."}, "in_ωB97M-V": {"dipole_moment_D": 2.5, "mean_polarisability_Å³": 14.5}, "atoms_in_ωB97X-D3(BJ)_Å": "Se 0.000 0.000 0.000; Cl 1.014 1.802 0.645; C -2.450 1.479 -2.836; C -1.126 0.853 -2.405; C 0.042 1.798 -2.676; C -0.916 -0.504 -3.071; O -1.311 0.662 -0.963; H -2.449 1.660 -3.922; H -2.606 2.437 -2.318; H -3.288 0.810 -2.591; H 0.113 1.996 -3.756; H 0.995 1.358 -2.346; H -0.102 2.753 -2.150; H -0.853 -0.387 -4.164; H 0.021 -0.970 -2.728; H -1.754 -1.179 -2.841", "run_times": ["ωB97X-D3(BJ) relaxations of a neutral species, with its vibrations, and its single points in four functionals and with spin–orbit coupling, and its ions at that structure, its Hartree–Fock orbitals and its dipole in small fields, in PySCF (16 atoms): 730 s on 8 vCPUs (AMD EPYC).", "ωB97X-D3(BJ) single points of a neutral and its cation, with the neutral's Hartree–Fock orbitals and G0W0 levels, in PySCF (16 atoms): 125 s on 8 vCPUs (AMD EPYC)."]}